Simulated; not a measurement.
{"formula": "Ti6Pd7Al16", "space_group": "Fm-3m", "property": "electric field gradients and quadrupole couplings", "method": {"name": "r²SCAN", "program": "our DFT code", "known_error": "In our tests on 74 crystals, 83 quadrupole couplings of various elements lay typically 10% from the measured ones, and within 25% four times in five, though small ones can be far off."}, "notes": ["The gradients are for atoms at rest. Vzz is the tensor's principal value of largest size. A coupling is the size of eQVzz/h, for the isotope's tabulated quadrupole moment Q (Stone, IAEA, INDC(NDS)-0833, 2021). A site's number counts its element's sites in the structure's order."], "caution": "Some of these results are doubtful; see the notes after them.", "structure": {"cell": {"a": 12.151}, "sites": [["Ti", "24e", 0.3252, 0, 0], ["Pd", "4a", 0, 0, 0], ["Pd", "24d", 0, 0.25, 0.25], ["Al", "32f", 0.1203, 0.1203, 0.1203], ["Al", "32f", 0.338, 0.338, 0.338]], "relaxed_in": "r²SCAN", "starting_structure": "a calculated one from the Materials Project"}, "values": {"sites": {"Ti": {"Vzz_1e21_V_per_m2": 1.65, "asymmetry": 0.0, "isotope": "49Ti", "quadrupole_coupling_size_MHz": 9.83, "highest_NQR_line_MHz": 2.11}, "Pd1": {"Vzz_1e21_V_per_m2": 0.0}, "Pd2": {"Vzz_1e21_V_per_m2": 3.98, "asymmetry": 0.37, "isotope": "105Pd", "quadrupole_coupling_size_MHz": 63.5, "highest_NQR_line_MHz": 18.6}, "Al1": {"Vzz_1e21_V_per_m2": -0.57, "asymmetry": 0.0, "Vzz_axis": "along ⟨111⟩ (towards a neighbouring Pd)", "isotope": "27Al", "quadrupole_coupling_size_MHz": 2.03, "highest_NQR_line_MHz": 0.609}, "Al2": {"Vzz_1e21_V_per_m2": 1.24, "asymmetry": 0.0, "Vzz_axis": "along ⟨111⟩", "isotope": "27Al", "quadrupole_coupling_size_MHz": 4.39, "highest_NQR_line_MHz": 1.32}}}, "ground_state": {"method": "r²SCAN", "program": "our DFT code", "energy_above_hull_meV_per_atom": 16, "magnetic_order": "none"}, "notes_on_the_results": {"notes": ["By Löwdin's projections, Al1's p orbital along the axis of Vzz holds 0.75 electrons, and the two across it 0.79 each on average; Al2's p orbital along the axis of Vzz holds 0.80 electrons, and the two across it 0.83 each on average. These counts move charge from anions to cations, so they compare only between sites with like neighbours, and to about 0.03 electron. In our tests an imbalance of under 0.2 electron followed the gradient poorly.", "The gradient at Pd2 is what is left of large parts that cancel. In our repeats of gradients over 0.3 × 10²¹ V/m² that passed our other checks, our DFT code's and VASP's sizes differed by over a quarter at 3 of 36 sites of Pd and 12 of 55 of Pt.", "At Ti and Pd2, a coarser mesh of k-points may change the gradient by up to a quarter, or by 0.04 × 10²¹ V/m² where it is small."]}, "run_times": {"this_property": ["Our DFT code, r²SCAN single point with electric field gradients (29 atoms, 6×6×6 k-mesh): 10 s on 16 vCPUs (AMD EPYC).", "Our DFT code, r²SCAN single point with electric field gradients (29 atoms, 5×5×5 k-mesh): 15 s on 4 vCPUs (AMD EPYC).", "Our DFT code, r²SCAN single point (29 atoms, 6×6×6 k-mesh): 13 s on 16 vCPUs (AMD EPYC).", "Together these used 7.1 vCPU-minutes."]}}